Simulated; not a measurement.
{"molecule": "BCl3(PMe3)", "what": "The cross section and rate for the ionisation of trichloro(trimethylphosphine)boron by electrons, with its polarisability, in the gas", "formula": "C3H9BCl3P", "ligands": {"PMe3": "trimethylphosphine"}, "about": "Each species is calculated as one molecule in vacuum, in its lowest form found. Molecules are chosen to fill series, and some have never been made.", "series": ["The ions of MCl3(PMe3), in the gas", "The ions of B(PMe3)X3, in the gas", "The ions of BCl3L (L neutral), in the gas"], "method": {"structure": "The lowest form found of the neutral, a singlet, from starts that the learned potential OrbMol-v2 proposed. It was relaxed in ωB97X-D3(BJ), in PySCF.", "cross_section": "The binary-encounter-Bethe (BEB) model of Kim and Rudd (Phys. Rev. A 50, 3954), a formula with no fitted constant, on the binding and kinetic energies of Hartree–Fock orbitals from PySCF 2.15.1. Those are in def2-TZVP. The level with the largest share (95%) of the orbital that ωB97X-D3(BJ)'s ion lacks is moved to ωB97M-V's vertical ionisation energy, as is any that lies above that, and the others keep Hartree–Fock's energies, which are often too deep. The rates depend strongly on those levels, so they're rougher than the peak. It's the total over all the ions that a collision gives, but leaves out excitation followed by autoionisation. Orbitals of like energies are listed together. Atoms beyond Ne have that basis uncontracted, and SBKJC core potentials, after Huo and Kim (Chem. Phys. Lett. 319, 576). Ionisation from those cores is left out.", "on_G₀W₀'s_levels": "The same sum, on ωB97X-D3(BJ)'s orbitals in that basis, with their binding energies from PySCF's G₀W₀ (density-fitted, by analytic continuation), and with no level moved. Each estimates a band of the photoelectron spectrum, without spin–orbit coupling, though beyond about 20 eV a real band often breaks up into satellites. Levels that DFT puts deeper than 40 eV only keep DFT's energies, and are marked so. A level's make-up is Löwdin's, in the free atoms' orbitals.", "dipole_and_polarisability": "ωB97M-V without its VV10 term, in PySCF, with all electrons in x2c-TZVPPall and diffuse functions. The polarisability is the electronic part alone, from the dipole in small static fields."}, "checks_against_measurements": ["On 13 measured peak cross sections of main-group molecules (etchants, CO2 and halides of Si, Ga, Ge and Sn), BEB on Hartree–Fock's levels is off by a mean of 1.54 Å² (20.6%), and it misses the limits that were set beforehand (20% in values, 50% in their differences, and 85% of those with the right sign). Its mean signed error is -9.8%, and its largest is 3.71 Å². Its differences between related molecules are 38% off, and 10 of the 11 that are clearly not zero have the right sign. On those 13, BEB on G₀W₀'s levels is off by 22.7%, and misses the limits too. On 7 more (alcohols, oxides of nitrogen and C2H2), which are too few to judge, the two are off by 12.5% and 20.6%, or 16.1% and 19.5% with a rough value for SiMe4.", "The rates, and the cross sections away from the peak, aren't checked.", "On 240 measured photoelectron bands up to 20 eV, of 50 small closed-shell molecules with no metal (matched in order), G₀W₀ is off by a mean of 0.24 eV (1.6%) and at most 1.0 eV, which passes the limit of 3% that was set beforehand. On 58 measured first bands of closed shells, many with heavy atoms, G₀W₀ is off by a mean of 0.15 eV (1.3%) and at most 0.5 eV, which passes the limit of 3% that was set beforehand. Radicals' aren't checked.", "On 16 measured polarisabilities (of hydrides, halides, three metallocenes and OsO4), ωB97M-V is off by a mean of 0.31 Å³ (3.6%), which passes the limit of 6% that was set beforehand, as do its trends. It had no case like this one, so this counts as unchecked."], "vertical_ionisation_energy_eV": {"ωB97M-V": 9.69, "PBE0-D3(BJ)": 9.41, "r²SCAN-D4": 9.2, "B2GP-PLYP-D3(BJ)": 9.65, "CCSD(T)": 9.84}, "Hartree–Fock_orbitals_[binding_eV,kinetic_eV,electrons]": [[10.6, 25.7, 2, "moved to the ionisation energy"], [11.0, 25.5, 2], [11.5, 24.9, 4], [12.2, 23.3, 4], [14.0, 28.3, 4], [14.3, 22.9, 2], [14.7, 24.2, 4], [15.8, 27.7, 2], [16.4, 25.9, 4], [17.1, 24.2, 6], [18.3, 23.7, 2], [21.7, 22.7, 2], [26.8, 33.6, 4], [28.7, 15.2, 4], [29.3, 23.1, 2], [30.5, 15.6, 2], [209.3, 296.9, 2], [306.5, 435.9, 6]], "BEB_cross_section_Å²": {"10 eV": 0.0479, "12 eV": 0.606, "15 eV": 2.8, "20 eV": 7.91, "30 eV": 15.4, "50 eV": 21.5, "70 eV": 22.6, "100 eV": 21.8, "200 eV": 17.0, "500 eV": 9.76, "1000 eV": 5.86}, "its_peak": {"eV": 72, "Å²": 22.6}, "BEB_rate_coefficient_for_Maxwellian_electrons_m³_per_s": {"kT = 2 eV": {"value": 4.4e-16, "with_the_methods'_highest_and_lowest_ionisation_energies": [4.3e-16, 5e-16]}, "kT = 3 eV": {"value": 4e-15, "with_the_methods'_highest_and_lowest_ionisation_energies": [3.9e-15, 4.3e-15]}, "kT = 5 eV": {"value": 2.8e-14, "with_the_methods'_highest_and_lowest_ionisation_energies": [2.8e-14, 2.9e-14]}, "kT = 10 eV": {"value": 1.5e-13, "with_the_methods'_highest_and_lowest_ionisation_energies": [1.5e-13, 1.6e-13]}}, "on_G₀W₀'s_levels": {"G₀W₀_levels_[binding_eV,kinetic_eV,electrons,make-up]": [[10.0, 25.8, 2, "66% Cl 3p"], [10.3, 25.8, 2, "100% Cl 3p"], [10.7, 25.1, 4, "98% Cl 3p"], [11.4, 23.3, 4, "98% Cl 3p"], [13.1, 28.8, 4, "46% C 2p, 21% Cl 3p"], [13.3, 23.4, 2, "40% Cl 3p, 21% B 2p"], [13.8, 24.7, 4, "51% Cl 3p"], [14.8, 28.4, 2, "60% C 2p, 38% H 1s"], [15.4, 26.3, 4, "58% C 2p, 34% H 1s"], [15.9, 25.2, 2, "34% Cl 3p, 29% C 2p"], [16.1, 24.2, 4, "56% C 2p, 27% H 1s"], [16.8, 23.8, 2, "33% C 2p"], [19.5, 23.7, 2, "24% C 2p, 20% H 1s"], [23.7, 34.4, 4, "52% C 2s, 34% H 1s"], [24.0, 15.4, 4, "80% Cl 3s"], [25.2, 21.9, 2, "29% Cl 3s, 26% C 2s"], [25.7, 16.7, 2, "43% Cl 3s"], [188.6, 296.6, 2, "100% B 1s", "DFT's"], [280.5, 435.5, 6, "99% C 1s", "DFT's"]], "BEB_cross_section_Å²": {"10 eV": 0.00402, "12 eV": 1.01, "15 eV": 3.89, "20 eV": 9.91, "30 eV": 18.3, "50 eV": 24.7, "70 eV": 25.6, "100 eV": 24.4, "200 eV": 18.8, "500 eV": 10.7, "1000 eV": 6.41}, "its_peak": {"eV": 68, "Å²": 25.6}, "BEB_rate_coefficient_for_Maxwellian_electrons_m³_per_s": {"kT = 2 eV": 6e-16, "kT = 3 eV": 5.2e-15, "kT = 5 eV": 3.5e-14, "kT = 10 eV": 1.8e-13}, "agreement": "Its first level, at 9.97 eV, is 3% above ωB97M-V's vertical ionisation energy. Its peak is 13% above that on Hartree–Fock's levels, and its rate at kT = 3 eV is 32% above theirs."}, "in_ωB97M-V": {"dipole_moment_D": 7.25, "mean_polarisability_Å³": 17.6}, "atoms_in_ωB97X-D3(BJ)_Å": "B 0.000 0.000 0.000; Cl 1.113 0.697 -1.287; Cl -1.576 -0.642 -0.696; Cl -0.262 1.150 1.410; C -0.039 -2.346 2.021; P 0.932 -1.546 0.734; C 1.263 -2.774 -0.539; C 2.511 -1.074 1.458; H 0.491 -3.217 2.432; H -0.235 -1.614 2.818; H -1.000 -2.660 1.590; H 0.307 -3.089 -0.980; H 1.873 -2.308 -1.326; H 1.789 -3.644 -0.121; H 3.126 -0.602 0.679; H 2.326 -0.338 2.252; H 3.033 -1.949 1.870", "run_times": ["ωB97X-D3(BJ) relaxations of a neutral species, with its vibrations, and its single points in four functionals and with spin–orbit coupling, and its ions at that structure, its Hartree–Fock orbitals and its dipole in small fields, in PySCF (17 atoms): 941 s on 8 vCPUs (AMD EPYC).", "ωB97X-D3(BJ) single points of a neutral and its cation, with the neutral's Hartree–Fock orbitals and G0W0 levels, in PySCF (17 atoms): 125 s on 8 vCPUs (Intel Xeon)."]}